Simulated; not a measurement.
{"formula": "Fe2SiP", "space_group": "Pmc2_1", "property": "altermagnetism and spin splitting", "method": {"name": "r²SCAN", "program": "dft", "known_error": "Its classing of a given order agreed with a second analysis for all 137 antiferromagnets in our tests, so it is as sure as the calculated order and structure."}, "notes": ["In the calculated order, spins are parallel out to 2.70 Å, and opposed in all of the Fe2–Fe2 pairs at 2.71 Å and in none of the Fe1–Fe1 pairs at 3.09 Å. An element's sites are numbered as they come in the structure. The real crystal's pattern can be another.", "The remaining notes are on the crystal's structure and ground state.", "r²SCAN puts the magnetic metals Cr, Fe and Co too low in energy beside many of their compounds, so one that has been made can seem unstable, most of all where that element is among its competing phases.", "r²SCAN can give a metal moments that are too large, or that the real one lacks, and can choose the wrong order."], "structure": {"cell": {"a": 3.092, "b": 5.769, "c": 5.225}, "sites": [["Fe", "2a", 0, 0.053, 0], ["Fe", "2b", 0.5, 0.4363, 0.01], ["Si", "2a", 0, 0.3225, 0.3242], ["P", "2b", 0.5, 0.1849, 0.6882]], "relaxed_in": "r²SCAN", "starting_structure": "a calculated one from the Materials Project"}, "values": {"is_altermagnet": false, "largest_spin_moment_within_a_sphere_μB": 1.47, "best_other_order_less_best_altermagnet_meV_per_magnetic_atom": -43}, "ground_state": {"method": "r²SCAN", "program": "dft", "energy_above_hull_meV_per_atom": 55, "magnetic_order": "antiferromagnetic"}, "notes_on_the_results": {"notes": ["It isn't an altermagnet, since a translation takes one spin's atoms to the other's, which makes the two spins' bands the same at every k-point. Of the orders that were searched, the best altermagnet lies 43 meV per Fe higher."]}}